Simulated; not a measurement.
{"fragment": "MoF", "formula": "MoF", "face": "tetragonal MoSi₂(112)", "about": "Part of a network of reactions for the thermal atomic layer deposition of MoSi2 on itself. The slab was cut from the crystal at rev-vdW-DF2's lattice (a = 3.215, c = 7.867 Å), and is 8.3 Å thick, with its lowest 57% of atoms held and Si outermost. In rev-vdW-DF2 it had the lowest surface energy of 19 endings of 9 low-index faces that aren't polar, each in its smallest cell, at chemical potentials midway between those of the film's equilibria with its two neighbouring solids. In rev-vdW-DF2's tests of this slab with Cl, CO and an adatom, a finer k-mesh than the energies' moved an energy of adsorption by up to 0.02 eV (1.8%), a wider cell (where the site was the same) by 0.03 eV (2.3%), and more held layers by 0.09 eV (7.4%), where the percentages are of those energies' mean size. Its outer atoms shift off their symmetric places, in patterns that lie within 0.02 eV a cell of one another. The film is taken to be this form of the crystal, though it may grow in another, or be amorphous.", "method": "Plane-wave PAW DFT. rev-vdW-DF2 made the structures and vibrations, from starts that learned potentials proposed, and r²SCAN+rVV10, optB88-vdW and RPBE are single points on those structures. optB88-vdW is close kin to rev-vdW-DF2, so their agreement shows little, and RPBE has no dispersion, so it binds large fragments too weakly. A star marks what is adsorbed. Each fragment is alone in its cell on a clean face, where a film that grows is crowded and rough. Energies are electronic, with no zero-point energy unless they say so. The slab is Mo24Si60, with its lowest 48 atoms held, in a cell of 1.24 nm² by 25 Å, with a dipole correction. Its k-mesh is 2×2 shifted for structures and 3×3 for energies, which are extrapolated from a Gaussian smearing of 0.2 eV. Each energy had a search for lower electronic states. rev-vdW-DF2's also tested for a magnet, and the other methods have spin only where it found one. Free molecules and solids were relaxed in rev-vdW-DF2 too, in cells and meshes of their own, and each method has one cutoff for them and the slab. Atoms count as bonded within 1.22 times the sum of their covalent radii plus 0.1 Å, and hollows of different stacking aren't told apart. Wavenumbers are with the slab held still, so by the reduced mass the stretch of a bond to one of its atoms is too low, by up to about half where that atom is much the lighter.", "search": "The learned potential PET-MAD relaxed 40 starts, which were made by docking it at random sites. It then tried 16 changes to the lowest. Another learned potential relaxed 48 more starts. DFT relaxed 3 of the proposed structures.", "known_errors": ["Against 9 binding energies of H, O and small molecules on Ru, Rh and Ir, derived from measurements, the mean absolute error was 0.33 eV (29% of the mean size) in rev-vdW-DF2, 0.49 (43%) in r²SCAN+rVV10, 0.33 (29%) in optB88-vdW and 0.29 (25%) in RPBE. In rev-vdW-DF2, all of them were too strong. RPBE's error is mostly that of NH₃ and two alkanes, which it binds too weakly or not at all. In rev-vdW-DF2, 7 differences between them of over 0.2 eV (0.61 on average) were 25% off, and 100% had the right sign. So rev-vdW-DF2 missed our pass mark (0.2 eV and 25%, with differences under 50% off and 85% right in sign). Trends between faces are barely tested. No measured case had a halogen, a precursor or a large ligand, or was on Mo or a compound.", "In all 26 whole reactions that were checked against tabulated enthalpies (of metal halides, carbonyls and RuO₄), all four methods put the way from the gaseous precursor to the film too far uphill, by a mean 1.6 to 1.9 eV a molecule (47% to 57% of the mean size). Their spread doesn't show this error, and how it's shared among the steps is unknown.", "A random 75 early fragments were searched again, about three times as hard and from another seed. In rev-vdW-DF2 that found a state over 0.1 eV lower (3% of a mean formation energy) in 6 of them, by at most 0.8 eV. The larger ones among them had had about 50 to 65 starts on PET-MAD, where later ones have 112."], "formation_energy_eV": {"reaction": "Mo(solid) + HF(g) → MoF* + 0.5 H2(g)", "rev-vdW-DF2": -1.1, "r²SCAN+rVV10": -1.26, "optB88-vdW": -1.17, "RPBE": -1.16, "range": "0.16 eV, 14% of their mean size (0.16 eV without RPBE)", "signs": "agree"}, "in_rev-vdW-DF2": {"bonded": "Mo to 2 Mo and 5 Si", "bonds_to_the_slab_Å": {"Mo1–Si(s)": [2.49, 2.52, 2.53, 2.59, 2.62], "Mo1–Mo(s)": [3.23, 3.24]}, "own_bonds_Å": {"Mo1–F2": 1.89}, "bader_charge_e": 0.04, "bader_charges_e": {"Mo1": 0.67, "F2": -0.63}, "work_function_eV": {"clean": 4.58, "with_it": 4.95}, "d_band_centre_of_the_bonded_atoms_when_clean_eV": -0.28, "largest_move_of_a_slab_atom_Å": 0.3, "wavenumbers_cm-1": "77 84 176 176 206 609", "poses_and_their_eV_above_it_on_the_structures_mesh": [["Mo to 2 Mo and 5 Si", 0.0], ["Mo to 1 Mo and 5 Si; F to 1 Si", 1.3]], "structure_Å": "Mo1 0.00 0.00 0.82; F2 -0.07 -0.08 2.71; Si(s) 0.01 0.03 -1.79; Mo(s) -0.76 2.45 -1.15; Mo(s) 2.44 -0.75 -1.15; Si(s) -1.58 -1.58 -0.48; Si(s) 1.59 1.56 -0.28; Si(s) -2.26 0.82 0.06; Si(s) 0.81 -2.27 0.06"}, "doubts": ["Some of these results are doubtful; see the notes after them."], "notes_on_the_results": {"doubts": ["In DFT 1 of its 3 starts didn't stay whole, and the lowest of those became Mo* + F*, so this minimum may be a high and short-lived one, whose energy is no guide to how strongly the face binds it."]}, "run_times": ["a search for a fragment's poses with the learned potential PET-MAD (86 atoms): 190 s on 16 vCPUs (AMD EPYC).", "relaxations with a learned potential, and not DFT (86 atoms): 7 s on one shared H100.", "rev-vdW-DF2 relaxation of a slab, 4 runs (84 to 86 atoms): 23 to 191 s each on 16 vCPUs (AMD EPYC).", "rev-vdW-DF2 single point on a slab, with a search for lower electronic states, 3 runs (84 to 86 atoms): 16 to 201 s each on 16 vCPUs (AMD EPYC).", "r²SCAN+rVV10 single point on a slab, with a search for lower electronic states, 2 runs (84 to 86 atoms): 92 to 116 s each on 16 vCPUs (AMD EPYC).", "optB88-vdW single point on a slab, with a search for lower electronic states, 2 runs (84 to 86 atoms): 29 to 52 s each on 16 vCPUs (AMD EPYC).", "RPBE single point on a slab, with a search for lower electronic states, 2 runs (84 to 86 atoms): 36 to 41 s each on 16 vCPUs (AMD EPYC).", "rev-vdW-DF2 force constants of an adsorbate by finite differences in the DFT code (86 atoms): 126 s on 16 vCPUs (AMD EPYC)."]}